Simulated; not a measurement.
{"formula": "ScTi2Co2", "space_group": "I4/mmm", "property": "orbital make-up of the electronic states", "method": {"name": "r²SCAN, with Löwdin's projections of the states", "program": "our DFT code", "known_error": "In our tests on 61 crystals, our DFT code and VASP agreed within 0.05 eV on a centre and 1 point on a share nine times in ten, but another choice of orbitals often changes a share by 10 to 60% of itself, and typically moves a centre by 0.1 eV, or by 0.3 for an early metal's d and 0.7 for a metal's p."}, "notes": ["Our DFT code projects the states on free atoms' orbitals, made orthogonal by Löwdin's method, and our own script averages over energy, so counts and shares are approximate.", "A shell's centre is the mean energy of the middle 80% of its filled states, over all its element's atoms, and its marks are the means around their 10% and 90% points. Its count includes its share of the bonds, so a formally empty shell has one too.", "Energies are from the Fermi level, and states are counted down to −12 eV, or −17 for Sc 3d and Ti 3d. A shell may have gaps between its marks, so its centre is a mean and needn't be a level. Weight in a distant band can pull a mark far out, and the centre too.", "Densities of states are of both spins, and are converged to about 5%, except beside narrow peaks and in dips. Those at the Fermi level are averaged over about 0.1 eV, so beside a steep edge they take in its tail.", "The rest of the states lies in shells that aren't named, such as most elements' outer s, or in no orbital, as between the atoms. Most metals' empty p shells aren't projected on, so their neighbours' counts and shares take in part of that weight.", "The d shell of Sc is wide enough to take in part of the neighbours' states, so its weight in the filled states and at the Fermi level can be too high.", "The remaining notes are on the crystal's structure and ground state.", "r²SCAN puts the magnetic metals Cr, Fe and Co too low in energy beside many of their compounds, so one that has been made can seem unstable, most of all where that element is among its competing phases."], "structure": {"cell": {"a": 4.07, "c": 9.526}, "sites": [["Sc", "2a", 0, 0, 0], ["Ti", "4d", 0, 0.5, 0.25], ["Co", "4e", 0, 0, 0.3874]], "relaxed_in": "r²SCAN", "starting_structure": "a calculated one from the Alexandria database"}, "values": {"filled_shells": {"Sc 3d": {"electrons_per_atom": 1.7, "centre_eV": -1.71, "lower_mark_eV": -3.3, "upper_mark_eV": -0.2}, "Ti 3d": {"electrons_per_atom": 3.0, "centre_eV": -1.64, "lower_mark_eV": -3.1, "upper_mark_eV": -0.3}, "Co 3d": {"electrons_per_atom": 7.9, "centre_eV": -1.94, "lower_mark_eV": -2.9, "upper_mark_eV": -1.0}}, "states_at_the_fermi_level_per_eV_per_atom": 0.58, "mean_states_per_eV_per_atom_in_ranges_from_the_fermi_level": {"−1.5 to 0 eV": 1.23, "−0.3 to 0 eV": 0.91, "0 to 0.3 eV": 0.5, "0 to 1.5 eV": 1.01}, "shares_at_the_fermi_level_percent": {"Ti 3d": 40, "Sc 3d": 21, "Co 3d": 20, "the rest": 19}, "states_at_the_fermi_level_per_eV_per_atom_of_its_element": {"Sc 3d": 0.6, "Ti 3d": 0.58, "Co 3d": 0.28}}, "ground_state": {"method": "r²SCAN", "program": "our DFT code", "energy_above_hull_meV_per_atom": 159, "magnetic_order": "none"}, "notes_on_the_results": {"notes": ["Within 1.5 eV of the Fermi level the density of states, per eV and atom and averaged over about 0.1 eV, is highest (2.98) at the lower end of that range. Within 1.5 eV of the Fermi level it is lowest (0.49) at +0.15 eV."]}, "run_times": {"this_property": ["Our DFT code, r²SCAN single point with density of states (5 atoms, 10×10×10 k-mesh, 18×18×18 k-mesh for the density of states): 34 s on 4 vCPUs (AMD EPYC)."]}}